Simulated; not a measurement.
{"formula": "BaIn2TiF8", "space_group": "P2/m", "property": "orbital make-up of the electronic states", "method": {"name": "r²SCAN+U (U = 1.4 eV on Ti), with Löwdin's projections of the states", "program": "our DFT code", "known_error": "In our tests on eleven compounds of Cr to Ni, VASP's U, which acts on other orbitals than our DFT code's, gave the d states 1 to 9 points more of the valence edge, in one made the lowest empty state another band's, and moved the d states' centre up by up to 0.4 eV and the anion's p down by up to 0.6 in the five where those were compared, while another choice of orbitals often changes a share by 10 to 60% of itself."}, "notes": ["Our DFT code projects the states on free atoms' orbitals, made orthogonal by Löwdin's method, and our own script averages over energy, so counts and shares are approximate.", "A shell's centre is the mean energy of the middle 80% of its filled states, over all its element's atoms, and its marks are the means around their 10% and 90% points. Its count includes its share of the bonds, so a formally empty shell has one too.", "What a shell has below the lowest energy that is counted, as in the 2s bands of N, O and F, is left out, so its count can be short.", "Energies are from the valence-band top, and states are counted down to −12 eV, or −17 for Ba 5p and In 5s. A shell may have gaps between its marks, so its centre is a mean and needn't be a level. Weight in a distant band can pull a mark far out, and the centre too.", "The U lowers the filled states of the shell that it acts on and raises the empty ones, so these figures depend on its size.", "The shares of the highest filled and the lowest empty state are means over any states that are degenerate with them. Those within 0.3 eV can differ, since a flatter band nearby can outweigh that state.", "The rest of the states lies in shells that aren't named, such as most elements' outer s, or in no orbital, as between the atoms. Most metals' empty p shells aren't projected on, so their neighbours' counts and shares take in part of that weight.", "The empty d shell of Ba is projected on for the shares, and not for the counts.", "The d shell of Ba is wide enough to take in part of the neighbours' states, so its weight in the filled states can be too high.", "These states are calculated without spin–orbit coupling, which would split Ba 5p and In 5p.", "The remaining notes are on the crystal's structure and ground state.", "In our tests on five chlorides and bromides, the gap in r²SCAN with a U was up to 1.5 eV too narrow. We have tested no fluoride, whose gap may be several eV too narrow."], "values": {"filled_shells": {"Ba 5p": {"electrons_per_atom": 5.9, "centre_eV": -11.95, "lower_mark_eV": -12.1, "upper_mark_eV": -11.1}, "In 5s": {"electrons_per_atom": 1.8, "centre_eV": -1.8, "lower_mark_eV": -5.6, "upper_mark_eV": -0.3}, "In 5p": {"electrons_per_atom": 0.5, "centre_eV": -4.25, "lower_mark_eV": -6.2, "upper_mark_eV": -1.0}, "Ti 3d": {"electrons_per_atom": 1.7, "centre_eV": -6.03, "lower_mark_eV": -6.5, "upper_mark_eV": -4.4}, "F 2p": {"electrons_per_atom": 5.6, "centre_eV": -4.66, "lower_mark_eV": -6.2, "upper_mark_eV": -3.6}}, "shares_within_0.3_eV_of_the_valence_band_top_percent": {"In 5s": 73, "F 2p": 21, "Ti 3d": 2, "In 5p": 2, "Ba 5d": 1, "the rest": 1}, "shares_within_0.3_eV_of_the_conduction_band_bottom_percent": {"Ti 3d": 81, "F 2p": 11, "In 5p": 5, "Ba 5d": 1, "the rest": 2}, "shares_of_the_highest_filled_state_percent": {"In 5s": 78, "F 2p": 21, "the rest": 1}, "shares_of_the_lowest_empty_state_percent": {"Ti 3d": 49, "In 5p": 37, "F 2p": 6, "Ba 5d": 5, "the rest": 3}}, "structure": {"cell": {"a": 4.598, "b": 7.566, "c": 6.349, "beta": 92.94}, "sites": [["Ba", "1a", 0, 0, 0], ["In", "2l", 0.5, 0.2592, 0.5], ["Ti", "1b", 0, 0.5, 0], ["F", "2m", 0.4822, 0, 0.2495], ["F", "2n", 0.3399, 0.5, 0.166], ["F", "4o", 0.1266, 0.3139, 0.8244]], "relaxed_in": "r²SCAN+U (U = 1.4 eV on Ti)", "starting_structure": "a calculated one from the Alexandria database"}, "ground_state": {"method": "r²SCAN+U", "program": "our DFT code", "energy_above_hull_meV_per_atom": 127, "magnetic_order": "none"}, "notes_on_the_results": {"notes": ["The highest energy at which Ba 5p holds most of the states is −11.79 eV, and the next band begins 5.05 eV above that."]}, "run_times": {"this_property": ["Our DFT code, r²SCAN+U single point with density of states, 2 runs (12 atoms, 96 k-points, 864-point k-mesh for the density of states): 18 to 19 s each on 16 vCPUs (AMD EPYC).", "Of these, the runs added for the analysis of the shells (methods run: r²SCAN+U) used 5.1 vCPU-minutes.", "Of these, the runs added for the analysis of the band edges (methods run: r²SCAN+U) used 4.8 vCPU-minutes.", "A calculation may also rest on runs that weren't added for it."]}}